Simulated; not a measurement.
{"formula": "Ba2MgZn4In3", "space_group": "P-4m2", "property": "plasma frequency and Fermi velocity", "method": {"name": "r²SCAN", "program": "The DFT code and BoltzTraP2 26.3.1", "known_error": "In our tests on 28 metals, its plasma frequencies missed the measured ones by 13% in the median and were mostly too high, most of all in the magnets Fe and FeSn, at 1.7 and 2.6 times the measured."}, "notes": ["BoltzTraP2 interpolated the bands from 1350 irreducible k-points. The sums over the Fermi surface are at 300 K, without spin–orbit coupling. The plasma frequency is Drude's, unscreened. All electrons are taken to have one mean free path λ, which isn't calculated. Correlations that make electrons heavier are left out."], "structure": {"cell": {"a": 4.724, "c": 11.455}, "sites": [["Ba", "2g", 0, 0.5, 0.2587], ["Mg", "1a", 0, 0, 0], ["Zn", "1c", 0.5, 0.5, 0.5], ["Zn", "1d", 0, 0, 0.5], ["Zn", "2g", 0, 0.5, 0.8667], ["In", "1b", 0.5, 0.5, 0], ["In", "2g", 0, 0.5, 0.626]], "relaxed_in": "r²SCAN", "starting_structure": "a calculated one from the Alexandria database"}, "values": {"plasma_frequency_eV": 4.5, "rms_fermi_velocity_1e5_m_per_s": 6.38, "resistivity_times_mean_free_path_1e-16_ohm_m2": 16.4, "lowest_plasma_frequency_eV": 4.16, "highest_plasma_frequency_eV": 4.65, "resistivity_times_mean_free_path_along_best_axis_1e-16_ohm_m2": 14.7, "resistivity_times_mean_free_path_along_worst_axis_1e-16_ohm_m2": 21.4}, "ground_state": {"method": "r²SCAN", "program": "dft", "energy_above_hull_meV_per_atom": 68, "magnetic_order": "none"}, "notes_on_the_results": {"notes": ["The plasma frequency is 4.65 eV in the ab plane and 4.16 along c, with a root mean square of 4.50. On their own k-mesh, these sums have 0.49 states per eV and atom at the Fermi level.", "The resistivity times λ is 14.7 × 10⁻¹⁶ Ω m² in the ab plane and 21.4 along c, with a harmonic mean of 16.4."]}, "run_times": {"this_property": ["r²SCAN single point with band energies (10 atoms, 196 k-points, bands at 40 k-points): 24 s on 4 vCPUs (AMD EPYC).", "r²SCAN single point with band energies, 8 runs (10 atoms, 196 k-points): from 12 s (bands at 92 k-points) to 67 s (bands at 1,350 k-points) on 16 vCPUs (AMD EPYC), summing to 3.8 min.", "BoltzTraP2, band interpolation and Boltzmann transport, 5 runs (10 atoms, 6 bands): from 4 s (40 irreducible k-points) to 14 s (1,350 irreducible k-points) on 4 vCPUs (AMD EPYC), summing to 34 s.", "Together these used 65 vCPU-minutes."]}}